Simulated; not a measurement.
{"formula": "Ge5Te4S", "space_group": "Imm2", "property": "surface energy and band edges", "of": {"face": "(1 0 1)", "terminations": ["half a plane of Ge, with 4 Ge at 0.19 Å beneath it as cut", "half a plane of Ge, with Te4S at 2.57 Å beneath it as cut"]}, "method": {"name": "r²SCAN+rVV10 on a slab", "program": "dft"}, "notes": ["The cut leaves half of one plane on each side, and a face that ends in a whole plane can have very different values.", "The cut breaks 10.3 Ge–Te (2.77 to 3.20 Å) and 1.1 Ge–S (2.54 Å) bonds per nm², for the two new faces together.", "The slab's two sides differ, so its energy and stress are their means, and any pair of numbers is in the order of the terminations.", "The slab is bare and stoichiometric. A learned potential (PET-OMat) chose its cut.", "The values leave out spin–orbit coupling."], "caution": "Some of these results are doubtful; see the notes after them.", "structure": {"cell": {"a": 4.07, "b": 29.217, "c": 4.345}, "sites": [["Ge", "2a", 0, 0, 0], ["Ge", "4d", 0, 0.2, 0.0633], ["Ge", "4d", 0, 0.4055, 0.0676], ["Te", "4d", 0, 0.099, 0.1328], ["Te", "4d", 0, 0.3021, 0.1307], ["S", "2b", 0, 0.5, 0.1501]], "relaxed_in": "r²SCAN+rVV10", "starting_structure": "a calculated one from the Alexandria database", "slab": {"atoms": 120, "thickness_A": 17.8, "surface_cell": {"a": 11.91, "b": 14.91, "gamma": 101.5}}}, "values": {"mean_surface_energy_J_per_m2": null, "ionisation_energy_eV": null, "electron_affinity_eV": null}, "ground_state": {"method": "r²SCAN+rVV10", "program": "dft", "energy_above_hull_meV_per_atom": 73, "magnetic_order": "none"}, "notes_on_the_results": {"notes": ["As cut, the slab seems to have an electric field inside, from a polar cut or from charge that passes between its sides, and it wasn't relaxed. Another termination of this face needn't have one. Such a field tilts a slab's levels, and makes its energy depend on its thickness. So its figures are unreliable, and none is given as a value.", "The remaining notes are on the crystal's structure and ground state.", "In r²SCAN+rVV10, a gap as narrow as this crystal's is often half the real one, or less."], "on_the_method": {"known_error": "None applies, since it gives no value."}}, "run_times": {"this_property": ["The learned potential PET-OMat, first guess at the structure, which DFT may not use (10 atoms): 8 s on 4 vCPUs (Intel Xeon).", "The learned potential PET-OMat, screening and relaxations of candidate slabs, 5 runs (at most 128 atoms): from 59 s (1 face) to 4.4 min (14 faces) on 16 vCPUs (AMD EPYC), summing to 11 min.", "r²SCAN+rVV10 single point, 25 runs: from 11 s (10 atoms, 119 k-points) to 8.2 min (120 atoms, 20 k-points, cell with vacuum) on 16 vCPUs (AMD EPYC), summing to 42 min.", "r²SCAN+rVV10 single point, 5 runs (10 atoms): from 10 s (16 k-points, cell with vacuum) to 33 s (120 k-points) on 4 vCPUs (AMD EPYC), summing to 86 s.", "r²SCAN+rVV10 single point, 6 runs: from 12 s (10 atoms, 49 k-points, cell with vacuum) to 1.9 min (10 atoms, 120 k-points) on 4 vCPUs, summing to 5.7 min.", "r²SCAN+rVV10 relaxation in a fixed cell, 2 runs (10 atoms, 36 k-points, cell with vacuum): 27 s (8 steps) and 44 s (6 steps) on 4 vCPUs.", "r²SCAN+rVV10 relaxation in a fixed cell, 6 runs (cell with vacuum): from 12 s (10 atoms, 36 k-points, 6 steps) to 2.1 min (90 atoms, 6 k-points, 8 steps) on 16 vCPUs (AMD EPYC), summing to 4.8 min.", "r²SCAN+rVV10 single point with band energies, 4 runs (cell with vacuum): from 29 s (20 atoms, 49 k-points, bands at 39 k-points) to 3.4 min (90 atoms, 7 k-points, bands at 15 k-points) on 16 vCPUs (AMD EPYC), summing to 4.9 min.", "r²SCAN+rVV10 single point with band energies (10 atoms, 81 k-points, bands at 1 k-point): 13 s on 4 vCPUs (AMD EPYC).", "HSE06 single point with band energies (10 atoms, 81 k-points, bands at 6 k-points): 3.6 min on 16 vCPUs (Intel Xeon).", "HSE06 single point, 4 runs (cell with vacuum): from 18 s (10 atoms, 16 k-points) to 4.4 min (60 atoms, 4 k-points) on 16 vCPUs (AMD EPYC), summing to 5.5 min.", "Together these used 20 vCPU-hours.", "These runs were for 10 cuts of its faces together."]}}